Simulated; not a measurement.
{"step": "CHC* → C2* + H*", "face": "Ir(100)", "about": "Part of a network of reactions for the thermal atomic layer deposition of Ir on itself. The slab was cut from the crystal at rev-vdW-DF2's lattice (a = 3.859 Å), and is 7.7 Å thick, with its lowest 60% of atoms held. In rev-vdW-DF2 its surface energy is 22% above that of the lowest face that was tried, (111). In rev-vdW-DF2's tests of this slab with Cl, CO and an adatom, a finer k-mesh than the energies' moved an energy of adsorption by up to 0.009 eV (0.5%), a wider cell (where the site was the same) by 0.02 eV (0.9%), and more held layers by 0.06 eV (3.3%), where the percentages are of those energies' mean size. This face is as it was cut. A real clean Ir(100) takes on a denser, nearly hexagonal top layer, which many adsorbates undo, and which wasn't calculated.", "method": "Plane-wave PAW DFT in our DFT code. rev-vdW-DF2 made the structures and vibrations, from starts that learned potentials proposed, and r²SCAN+rVV10, optB88-vdW and RPBE are single points on those structures. optB88-vdW is close kin to rev-vdW-DF2, so their agreement shows little, and RPBE has no dispersion, so it binds large fragments too weakly. A star marks what is adsorbed. Each fragment is alone in its cell on a clean face, where a film that grows is crowded and rough. Energies are electronic, with no zero-point energy unless they say so. The slab is Ir80, with its lowest 48 atoms held, in a cell of 1.19 nm² by 22.5 Å, with a dipole correction. Its k-mesh is 2×2 shifted for structures and 3×3 shifted for energies, which are extrapolated from a Gaussian smearing of 0.2 eV. Each energy had a search for lower electronic states. rev-vdW-DF2's also tested for a magnet, and the other methods have spin only where it found one. Wavenumbers are with the slab held still, so by the reduced mass the stretch of a bond to one of its atoms is too low, by up to about half where that atom is much the lighter. Reactants and products are each at their lowest found, and apart, from runs that aren't among those timed here. Atoms count as bonded within 1.22 times the sum of their covalent radii plus 0.1 Å, and hollows of different stacking aren't told apart.", "search": "The learned potential PET-MAD began 18 scans and 40 guesses with the bonds half made, and refined the lowest, which it also tried at 24 other places. Another learned potential climbed from 32 copies of the lowest tops. DFT tried 1 of the lowest paths, and a lower one may exist. Moves between sites and conformers are taken to be faster than the step. One calculator jumped between all these structures, which is the likely cause of any warning on its trajectory's energy.", "known_errors": ["Against 15 barriers of small molecules on Ru, Rh, Ir and NiAl, derived from measurements (three are those of functionals that match molecular beams, one of them RPBE), the mean absolute error was 0.41 eV (46% of the mean size) in rev-vdW-DF2, 0.50 (55%) in r²SCAN+rVV10, 0.35 (39%) in optB88-vdW and 0.16 (18%) in RPBE. On average rev-vdW-DF2 put the 7 from the gas 0.56 eV (77%) too low, the 5 splittings on the surface 0.29 eV (31%) too low and the 3 recombinations 0.28 eV (22%) too high. In rev-vdW-DF2, 29 differences between them of over 0.2 eV (0.87 on average) were 58% off, and 86% had the right sign. So rev-vdW-DF2 missed our pass mark (0.2 eV and 25%, with differences under 50% off and 85% right in sign). RPBE met it. Trends between faces are barely tested. No measured case had a halogen, a precursor or a large ligand, or was on Mo or a silicide.", "A random 162 steps were searched again on PET-MAD alone, about three times as hard and from another seed. In rev-vdW-DF2 its top was over 0.1 eV lower (about 14% of a typical barrier) in 24, and that much higher in 11. Only 10 of the lower ones were converged saddles that lead to the products, and those were at most 0.5 eV lower.", "As a test of the program alone, VASP made r²SCAN+rVV10 single points on the same structures for 1099 steps of smaller fragments without spin. Its barriers differed from our DFT code's by a mean 0.004 eV (0.6% of their mean size), and by at most 0.03."], "outcome": "The top is a saddle that was converged on DFT's forces, with a negative curvature along its mode. DFT relaxations from its two sides gave the structures before and after it. Those could stop at 0.05 eV/Å, so either may be a shelf and no true minimum.", "top_above_the_reactants_eV": {"rev-vdW-DF2": 1.34, "r²SCAN+rVV10": 1.37, "optB88-vdW": 1.35, "RPBE": 1.4, "range": "0.06 eV, 4% of their mean size (0.03 eV without RPBE)"}, "reaction_energy_eV": {"rev-vdW-DF2": 0.73, "r²SCAN+rVV10": 0.7, "optB88-vdW": 0.73, "RPBE": 0.8, "range": "0.10 eV, 14% of their mean size (0.03 eV without RPBE)", "signs": "agree"}, "rates": {"about": "By transition-state theory, at kT/h over the highest in free energy of the top and the two sides, with no tunnelling, diffusion or count of equivalent paths. Where two fragments meet, a constant is per site, and is to be multiplied by both coverages. The adsorbate's atoms vibrate harmonically on a rigid slab, with imaginary modes and those under 50 cm⁻¹ raised to that, which understates the entropy of what is loosely bound.", "°C": [200, 300, 400], "forward": {"rev-vdW-DF2_zero_point_change_to_the_top_eV": -0.13, "rev-vdW-DF2_prefactor_over_the_top_at_300_°C_per_s": "8.6e+12", "log10_rate_constant_per_s": {"rev-vdW-DF2": [0.0, 2.3, 3.9], "r²SCAN+rVV10": [-0.4, 2.0, 3.7], "optB88-vdW": [-0.1, 2.2, 3.9], "RPBE": [-0.7, 1.7, 3.4], "range": [0.7, 0.6, 0.5], "range_without_RPBE": [0.4, 0.3, 0.2]}}, "backward": {"rev-vdW-DF2_zero_point_change_to_the_top_eV": -0.01, "rev-vdW-DF2_prefactor_over_the_top_at_300_°C_per_s": "8.3e+12", "log10_rate_constant_per_s": {"rev-vdW-DF2": [6.5, 7.7, 8.5], "r²SCAN+rVV10": [5.8, 7.1, 8.0], "optB88-vdW": [6.4, 7.6, 8.4], "RPBE": [6.6, 7.7, 8.5], "range": [0.8, 0.6, 0.5], "range_without_RPBE": [0.7, 0.6, 0.5]}}}, "in_rev-vdW-DF2": {"apart": {"CHC*": "C to 2 Ir (×2)", "C2*": "C to 2 Ir (×2)", "H*": "H to 2 Ir"}, "along_the_path": {"before": {"eV_against_the_top_on_the_structures_mesh": -1.32, "parting_C2–H3_Å": 1.09, "bonded": "C to 2 Ir (×2)"}, "top": {"eV_against_the_top_on_the_structures_mesh": 0.0, "parting_C2–H3_Å": 1.58, "bonded": "C to 2 Ir (×2); H to 1 Ir"}, "after": {"eV_against_the_top_on_the_structures_mesh": -0.59, "parting_C2–H3_Å": 2.94, "bonded": "C to 2 Ir (×2); H to 2 Ir"}}, "at_the_top": {"bonds_to_the_slab_Å": {"C1–Ir(s)": [1.97, 1.97], "C2–Ir(s)": [1.95, 2.07], "H3–Ir(s)": [1.67]}, "own_bonds_Å": {"C1–C2": 1.39}, "bader_charge_e": -0.54, "bader_charges_e": {"C1": -0.29, "C2": -0.28, "H3": 0.03}, "work_function_eV": {"clean": 5.81, "with_it": 5.75}, "d_band_centre_of_the_bonded_atoms_when_clean_eV": -2.02, "largest_move_of_a_slab_atom_Å": 0.22, "wavenumbers_cm-1": "873i 234 393 469 517 525 649 1137 1859", "structure_Å": "C1 0.00 0.00 1.30; C2 -0.07 1.39 1.33; H3 1.26 2.09 1.82; Ir(s) -1.41 -0.71 0.12; Ir(s) 1.41 -0.70 0.13; Ir(s) -1.42 2.14 0.14; Ir(s) 1.46 2.16 0.17"}}, "run_times": ["a search for a fragment's poses with the learned potential PET-MAD (83 atoms): 199 s on 16 vCPUs (AMD EPYC).", "a search for a step's saddles with the learned potential PET-MAD (83 atoms): 1,079 s on 16 vCPUs (AMD EPYC).", "rev-vdW-DF2 search for a saddle and its ends in our DFT code, with the learned potential PET-MAD choosing the steps (83 atoms): 529 s on 16 vCPUs (AMD EPYC).", "rev-vdW-DF2 relaxation of a slab in our DFT code (80 atoms): 58 s on 16 vCPUs (Intel Xeon).", "rev-vdW-DF2 single point on a slab in our DFT code, with a search for lower electronic states, 3 runs (80 to 83 atoms): 42 to 414 s each on 16 vCPUs (AMD EPYC).", "r²SCAN+rVV10 single point on a slab in our DFT code, with a search for lower electronic states, 2 runs (80 to 83 atoms): 184 to 373 s each on 16 vCPUs (AMD EPYC, Intel Xeon).", "optB88-vdW single point on a slab in our DFT code, with a search for lower electronic states, 2 runs (80 to 83 atoms): 75 to 99 s each on 16 vCPUs (AMD EPYC, Intel Xeon).", "RPBE single point on a slab in our DFT code, with a search for lower electronic states, 2 runs (80 to 83 atoms): 43 to 84 s each on 16 vCPUs (AMD EPYC, Intel Xeon).", "searches for saddles and their ends with a learned potential, and not DFT (83 atoms): 13 s on one shared H100.", "rev-vdW-DF2 force constants of an adsorbate by finite differences in our DFT code (83 atoms): 544 s on 16 vCPUs (Intel Xeon)."]}